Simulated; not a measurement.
{"formula": "Ca3Ta4O12F2", "space_group": "R-3m", "property": "Seebeck coefficient against doping and temperature", "of": {"carriers": "holes"}, "method": {"name": "Boltzmann equation at a constant relaxation time, on r²SCAN's bands with spin–orbit coupling", "program": "The DFT code and BoltzTraP2 26.3.1", "known_error": "In our only tests with gaps over 1 eV in r²SCAN, on three oxides and TiCoSb, whose gaps reach 2.2 eV, it fell short of all 14 measured coefficients, typically by a third."}, "notes": ["BoltzTraP2 interpolated the bands from 101 k-points that symmetry leaves distinct, and misses further points near the edges by about 1 meV.", "Each mass is that of one parabolic band with as many holes and the same conductivity or Seebeck coefficient.", "While one sign of carrier conducts, the coefficient depends on how the relaxation time changes with energy, and not on its length. The second set of values has scattering in proportion to the density of states, which in doped crystals missed measurements by more, nearly always falling short, and sometimes had the wrong sign.", "Doping only moves the Fermi level in the static crystal's bands, which is crude at 10²¹ per cm³. Phonon drag and polarons are left out, and whether the crystal can be so doped or so heated isn't calculated.", "The remaining notes are on the crystal's structure and ground state.", "In a wide-gap oxide of Ti, V, Nb, Ta, Mo or W, the gap in r²SCAN is typically 0 to 15% below the measured edge of absorption, by our tests."], "caution": "Some of these results are doubtful; see the notes after them.", "values": {"net_doping_per_cm3": [1e+18, 1e+19, 1e+20, 1e+21], "seebeck_coefficient_microvolt_per_K": {"300 K": [731, 533, 335, 142], "600 K": [795, 597, 398, 202], "900 K": [820, 621, 423, 223]}, "seebeck_coefficient_with_scattering_by_density_of_states_microvolt_per_K": {"300 K": [716, 518, 320, 136], "600 K": [788, 589, 391, 196], "900 K": [816, 618, 420, 221]}, "seebeck_coefficient_by_axis_microvolt_per_K": {"a": {"300 K": [731, 533, 335, 142], "600 K": [795, 597, 399, 202], "900 K": [820, 621, 422, 222]}, "c": {"300 K": [726, 528, 330, 131], "600 K": [778, 580, 382, 183], "900 K": [825, 630, 432, 239]}}, "conductivity_over_relaxation_time_1e18_per_ohm_m_s": {"300 K": [0.01, 0.1, 0.99, 9.2], "600 K": [0.0088, 0.088, 0.88, 8.5], "900 K": [0.008, 0.08, 0.79, 7.7]}, "conductivity_over_relaxation_time_by_axis_1e18_per_ohm_m_s": {"a": {"300 K": [0.015, 0.15, 1.5, 14], "600 K": [0.013, 0.13, 1.3, 13], "900 K": [0.012, 0.12, 1.2, 11]}, "c": {"300 K": [0.00026, 0.0026, 0.026, 0.24], "600 K": [0.00021, 0.0021, 0.021, 0.2], "900 K": [0.00018, 0.0018, 0.018, 0.17]}}, "fermi_level_below_the_valence_band_top_eV": {"300 K": [-0.17, -0.11, -0.05, 0.03], "600 K": [-0.38, -0.26, -0.14, 0.0], "900 K": [-0.6, -0.42, -0.24, -0.05]}, "conductivity_mass_in_electron_masses": {"300 K": [2.8, 2.8, 2.9, 3.1], "600 K": [3.2, 3.2, 3.2, 3.3], "900 K": [3.5, 3.5, 3.5, 3.7]}, "seebeck_mass_in_electron_masses": {"300 K": [6.3, 6.3, 6.2, 5.7], "600 K": [5.2, 5.2, 5.1, 4.9], "900 K": [4.2, 4.2, 4.1, 3.9]}, "highest_power_factor_over_relaxation_time_1e10_W_per_m_K2_s": {"300 K": 19, "600 K": 34, "900 K": 38}, "doping_at_that_power_factor_per_cm3": {"300 K": 7e+20, "600 K": 1e+21, "900 K": 1e+21}, "seebeck_coefficient_at_that_power_factor_microvolt_per_K": {"300 K": 173, "600 K": 202, "900 K": 223}, "gap_of_these_bands_eV": 3.92}, "structure": {"cell": {"a": 7.422, "c": 17.81}, "sites": [["Ca", "9d", 0.5, 0, 0.5], ["Ta", "3b", 0, 0, 0.5], ["Ta", "9e", 0.5, 0, 0], ["O", "18h", 0.1236, 0.8764, 0.6913], ["O", "18h", 0.1302, 0.8698, 0.4415], ["F", "6c", 0, 0, 0.138]], "relaxed_in": "r²SCAN", "starting_structure": "a calculated one from the Materials Project"}, "ground_state": {"method": "r²SCAN", "program": "dft", "energy_above_hull_meV_per_atom": 21, "magnetic_order": "none"}, "notes_on_the_results": {"notes": ["The bands have a gap of 3.92 eV, against a gap of 4.01 eV without spin–orbit coupling.", "Within 0.3 eV of their top, the valence bands have maxima at a point near k = (0.35, 0.33, 0.02) (2 valleys) and at the zone-boundary point k = (0, 0.5, 1) (3 valleys, 0.09 eV lower). Here k is in the reciprocal axes of the conventional cell. Valleys with a barrier of under 15 meV between them count as one.", "The values without an axis are for grains of all orientations side by side. It can conduct under 5% as well along c as it does at best, so the coefficient there is of little use.", "The highest power factor is sought among the dopings of 10¹⁷ to 10²¹ per cm³ that give the coefficient the carriers' own sign, and leave the Fermi level within 0.5 eV of the gap. At 600 and 900 K it is still rising at one of those limits.", "The remaining notes are on the crystal's structure and ground state.", "Another structure of this formula, one from the Materials Project in space group P4_332, lies 18 meV per atom below the crystal."]}, "run_times": {"this_property": ["r²SCAN+SOC single point with band energies, 3 runs (21 atoms, 50 k-points): from 22 s (bands at 12 k-points) to 2.1 min (bands at 110 k-points) on 16 vCPUs (Intel Xeon), summing to 2.9 min.", "BoltzTraP2, band interpolation and Boltzmann transport (21 atoms, 18 bands, 101 irreducible k-points): 5 s on 4 vCPUs (AMD EPYC).", "BoltzTraP2, band interpolation and search for valleys (21 atoms, 18 bands, 101 irreducible k-points): 2 s on 4 vCPUs (AMD EPYC).", "Together these used 47 vCPU-minutes."]}}